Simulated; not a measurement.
{"formula": "ZrFe2Si2", "space_group": "I4/mmm", "property": "orbital make-up of the electronic states", "method": {"name": "r²SCAN, with Löwdin's projections of the states", "program": "our DFT code", "known_error": "In our tests on 61 crystals, our DFT code and VASP agreed within 0.05 eV on a centre and 1 point on a share nine times in ten, but another choice of orbitals often changes a share by 10 to 60% of itself, and typically moves a centre by 0.1 eV, or by 0.3 for an early metal's d and 0.7 for a metal's p."}, "notes": ["Our DFT code projects the states on free atoms' orbitals, made orthogonal by Löwdin's method, and our own script averages over energy, so counts and shares are approximate.", "A shell's centre is the mean energy of the middle 80% of its filled states, over all its element's atoms, and its marks are the means around their 10% and 90% points. Its count includes its share of the bonds, so a formally empty shell has one too.", "Energies are from the Fermi level, and states are counted down to −12 eV, or −17 for Zr 4d and Si 3p. A shell may have gaps between its marks, so its centre is a mean and needn't be a level. Weight in a distant band can pull a mark far out, and the centre too.", "Densities of states are of both spins, and are converged to about 5%, except beside narrow peaks and in dips. Those at the Fermi level are averaged over about 0.1 eV, so beside a steep edge they take in its tail.", "The rest of the states lies in shells that aren't named, such as most elements' outer s, or in no orbital, as between the atoms. Most metals' empty p shells aren't projected on, so their neighbours' counts and shares take in part of that weight.", "The remaining notes are on the crystal's structure and ground state.", "r²SCAN can give a metal moments that are too large, or that the real one lacks, and can choose the wrong order."], "caution": "The crystal's structure or ground state is in some doubt; see the notes after the results.", "values": {"filled_shells": {"Zr 4d": {"electrons_per_atom": 3.3, "centre_eV": -2.73, "lower_mark_eV": -7.3, "upper_mark_eV": -0.6}, "Fe 3d": {"electrons_per_atom": 6.8, "centre_eV": -3.04, "lower_mark_eV": -5.0, "upper_mark_eV": -1.0}, "Si 3p": {"electrons_per_atom": 3.1, "centre_eV": -4.17, "lower_mark_eV": -7.2, "upper_mark_eV": -1.5}}, "states_at_the_fermi_level_per_eV_per_atom": 0.26, "mean_states_per_eV_per_atom_in_ranges_from_the_fermi_level": {"−1.5 to 0 eV": 0.51, "−0.3 to 0 eV": 0.23, "0 to 0.3 eV": 0.44, "0 to 1.5 eV": 0.71}, "shares_at_the_fermi_level_percent": {"Fe 3d": 56, "Zr 4d": 24, "Si 3p": 13, "the rest": 7}, "states_at_the_fermi_level_per_eV_per_atom_of_its_element": {"Zr 4d": 0.31, "Fe 3d": 0.36, "Si 3p": 0.086}}, "structure": {"cell": {"a": 3.676, "c": 10.563}, "sites": [["Zr", "2a", 0, 0, 0], ["Fe", "4d", 0, 0.5, 0.25], ["Si", "4e", 0, 0, 0.3912]], "relaxed_in": "r²SCAN", "starting_structure": "a calculated one from the Materials Project"}, "ground_state": {"method": "r²SCAN", "program": "our DFT code", "energy_above_hull_meV_per_atom": 0, "magnetic_order": "antiferromagnetic"}, "notes_on_the_results": {"notes": ["Within 1.5 eV of the Fermi level the density of states, per eV and atom and averaged over about 0.1 eV, is highest (1.18) at +0.85 eV. It stays above half of that from +0.33 to +1.03 eV. Within 1.5 eV of the Fermi level it is lowest (0.22) at −0.10 eV.", "The remaining notes are on the crystal's structure and ground state.", "The crystal's relaxation moved far from the starting structure."]}, "run_times": {"this_property": ["Our DFT code, r²SCAN single point with density of states (10 atoms, 400 k-points, 2,268-point k-mesh for the density of states, spin-polarised): 47 s on 16 vCPUs (AMD EPYC)."]}}